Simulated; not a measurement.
{"series": "Ions by the loss of CO from IrCp(CO)L (L neutral), in the gas", "what_changes": "the ligand L", "about": "These values are gathered from the members' own records, and the series may have further members that aren't given here. A pair of members is compared in the methods that have both. The methods disagree on it if two put it in opposite orders, each by more than any stated margin, and it's otherwise too close to tell if one is within that margin. Signs are counted likewise. A percentage is null where the mean size is within the margin. Agreement between methods doesn't show that they're right.", "quantities": [{"quantity": "the threshold at 0 K of dissociative ionisation, in eV", "methods_and_checks": ["A threshold is the least energy that an electron has to bring for the parts at rest, with no barrier or resonance calculated, and a negative one means that the step gives out energy. Single points in PySCF, in a triple-zeta basis with diffuse functions (quadruple zeta for CCSD(T)), on ωB97X-D3(BJ) structures, with a shared spin–orbit shift and, unless the value is vertical, zero-point energy. A member may never have been made. Each ion has the lowest form that any start reached. Other isomers weren't searched for, and may lie lower. The check that follows covers only the members that are marked as within it. On 16 measured thresholds of dissociative ionisation (of halomethanes, three hydrides and three carbonyls), ωB97M-V is off by a mean of 0.25 eV (2.1%), which passes the limit of 3% that was set beforehand, as do its trends."], "members": [{"member": "e⁻ + IrCp(C2H4)(CO) → IrCp(C2H4)⁺ + CO + 2 e⁻ (L = C2H4, ethylene)", "note": "ωB97M-V lies 0.30 eV outside the other functionals' range for this value, so the main value is unsure. In smaller compounds of transition metals where it did so, CCSD(T) usually lay towards the others.", "ωB97M-V": 9.3, "PBE0-D3(BJ)": 9.6, "r²SCAN-D4": 9.73, "B2GP-PLYP-D3(BJ)": 9.7}, {"member": "e⁻ + IrCp(vtms)(CO) → IrCp(vtms)⁺ + CO + 2 e⁻ (L = vtms, vinyltrimethylsilane)", "ωB97M-V": 8.34, "PBE0-D3(BJ)": 8.59, "r²SCAN-D4": 8.72, "B2GP-PLYP-D3(BJ)": 8.71}, {"member": "e⁻ + IrCp(C2Me2)(CO) → IrCp(C2Me2)⁺ + CO + 2 e⁻ (L = C2Me2, 2-butyne)", "ωB97M-V": 8.17, "PBE0-D3(BJ)": 8.37, "r²SCAN-D4": 8.41, "B2GP-PLYP-D3(BJ)": 8.43}, {"member": "e⁻ + IrCp(CO)(N2) → IrCp(N2)⁺ + CO + 2 e⁻ (L = N2, dinitrogen)", "note": "ωB97M-V lies 0.42 eV outside the other functionals' range for this value, so the main value is unsure. In smaller compounds of transition metals where it did so, CCSD(T) usually lay towards the others.", "ωB97M-V": 9.22, "PBE0-D3(BJ)": 9.64, "r²SCAN-D4": 9.86, "B2GP-PLYP-D3(BJ)": 9.71}, {"member": "e⁻ + IrCp(CO)(CNMe) → IrCp(CNMe)⁺ + CO + 2 e⁻ (L = CNMe, methyl isocyanide)", "note": "ωB97M-V lies 0.37 eV outside the other functionals' range for this value, so the main value is unsure. In smaller compounds of transition metals where it did so, CCSD(T) usually lay towards the others.", "ωB97M-V": 8.78, "PBE0-D3(BJ)": 9.15, "r²SCAN-D4": 9.33, "B2GP-PLYP-D3(BJ)": 9.26}, {"member": "e⁻ + IrCp(CO)(PF3) → IrCp(PF3)⁺ + CO + 2 e⁻ (L = PF3, trifluorophosphine)", "note": "ωB97M-V lies 0.30 eV outside the other functionals' range for this value, so the main value is unsure. In smaller compounds of transition metals where it did so, CCSD(T) usually lay towards the others.", "ωB97M-V": 9.79, "PBE0-D3(BJ)": 10.09, "r²SCAN-D4": 10.22, "B2GP-PLYP-D3(BJ)": 10.21}, {"member": "e⁻ + IrCp(CO)(PH3) → IrCp(PH3)⁺ + CO + 2 e⁻ (L = PH3, phosphine)", "note": "ωB97M-V lies 0.33 eV outside the other functionals' range for this value, so the main value is unsure. In smaller compounds of transition metals where it did so, CCSD(T) usually lay towards the others.", "ωB97M-V": 9.04, "PBE0-D3(BJ)": 9.37, "r²SCAN-D4": 9.54, "B2GP-PLYP-D3(BJ)": 9.5}, {"member": "e⁻ + IrCp(CO)(PMe3) → IrCp(PMe3)⁺ + CO + 2 e⁻ (L = PMe3, trimethylphosphine)", "ωB97M-V": 8.73, "PBE0-D3(BJ)": 9.03, "r²SCAN-D4": 9.2, "B2GP-PLYP-D3(BJ)": 9.21}, {"member": "e⁻ + IrCp(CO)(NH3) → IrCp(NH3)⁺ + CO + 2 e⁻ (L = NH3, ammine)", "note": "ωB97M-V lies 0.35 eV outside the other functionals' range for this value, so the main value is unsure. In smaller compounds of transition metals where it did so, CCSD(T) usually lay towards the others.", "ωB97M-V": 8.32, "PBE0-D3(BJ)": 8.67, "r²SCAN-D4": 8.86, "B2GP-PLYP-D3(BJ)": 8.77}, {"member": "e⁻ + IrCp(CO)(NMe3) → IrCp(NMe3)⁺ (rearranged) + CO + 2 e⁻ (L = NMe3, trimethylamine)", "note": "IrCp(NMe3)⁺ has 1 new Ir–H contact at a bonding distance (1.85 Å). So this value isn't comparable with an intact ion's.", "ωB97M-V": 7.99, "PBE0-D3(BJ)": 8.23, "r²SCAN-D4": 8.42, "B2GP-PLYP-D3(BJ)": 8.41}, {"member": "e⁻ + IrCp(CO)(py) → IrCp(py)⁺ + CO + 2 e⁻ (L = py, pyridine)", "note": "ωB97M-V lies 0.32 eV outside the other functionals' range for this value, so the main value is unsure. In smaller compounds of transition metals where it did so, CCSD(T) usually lay towards the others.", "ωB97M-V": 7.71, "PBE0-D3(BJ)": 8.04, "r²SCAN-D4": 8.27, "B2GP-PLYP-D3(BJ)": 8.07}, {"member": "e⁻ + IrCp(CO)(NCMe) → IrCp(NCMe)⁺ (rearranged) + CO + 2 e⁻ (L = NCMe, acetonitrile)", "note": "IrCp(CO)(NCMe) has 1 further Ir–C contact at a bonding distance (2.06 Å). IrCp(NCMe)⁺ has 1 stretched or broken Ir–C bond (3.16 Å). So this value isn't comparable with an intact ion's. ωB97M-V lies 0.39 eV outside the other functionals' range for this value, so the main value is unsure. In smaller compounds of transition metals where it did so, CCSD(T) usually lay towards the others.", "ωB97M-V": 8.35, "PBE0-D3(BJ)": 8.73, "r²SCAN-D4": 8.96, "B2GP-PLYP-D3(BJ)": 8.8}, {"member": "e⁻ + IrCp(CO)(OH2) → IrCp(OH2)⁺ + CO + 2 e⁻ (L = OH2, aqua)", "note": "ωB97M-V lies 0.33 eV outside the other functionals' range for this value, so the main value is unsure. In smaller compounds of transition metals where it did so, CCSD(T) usually lay towards the others.", "ωB97M-V": 8.38, "PBE0-D3(BJ)": 8.7, "r²SCAN-D4": 8.86, "B2GP-PLYP-D3(BJ)": 8.75}, {"member": "e⁻ + IrCp(CO)(thf) → IrCp(thf)⁺ + CO + 2 e⁻ (L = thf, tetrahydrofuran)", "ωB97M-V": 8.0, "PBE0-D3(BJ)": 8.29, "r²SCAN-D4": 8.41, "B2GP-PLYP-D3(BJ)": 8.33}, {"member": "e⁻ + IrCp(CO)(SMe2) → IrCp(SMe2)⁺ + CO + 2 e⁻ (L = SMe2, dimethyl sulfide)", "note": "ωB97M-V lies 0.30 eV outside the other functionals' range for this value, so the main value is unsure. In smaller compounds of transition metals where it did so, CCSD(T) usually lay towards the others.", "ωB97M-V": 8.62, "PBE0-D3(BJ)": 8.93, "r²SCAN-D4": 9.08, "B2GP-PLYP-D3(BJ)": 9.07}], "agreement": {"margin": 0.05, "all methods": {"on_each_member's_sign": {"agree": 15, "disagree": 0}, "on_each_pair's_order": {"agree": 94, "disagree": 2, "too_close_to_tell": 9}}, "PBE0-D3(BJ) against ωB97M-V": {"on_each_member's_sign": {"agree": 15, "disagree": 0}, "on_each_pair's_order": {"agree": 96, "disagree": 0, "too_close_to_tell": 9}, "mean_difference": 0.313, "mean_absolute_difference_as_percent_of_the_mean_size": 3.6, "mean_absolute_difference_in_changes_between_members_as_percent_of_their_mean_size": 9.8}, "r²SCAN-D4 against ωB97M-V": {"on_each_member's_sign": {"agree": 15, "disagree": 0}, "on_each_pair's_order": {"agree": 94, "disagree": 1, "too_close_to_tell": 10}, "mean_difference": 0.475, "mean_absolute_difference_as_percent_of_the_mean_size": 5.5, "mean_absolute_difference_in_changes_between_members_as_percent_of_their_mean_size": 17.1}, "B2GP-PLYP-D3(BJ) against ωB97M-V": {"on_each_member's_sign": {"agree": 15, "disagree": 0}, "on_each_pair's_order": {"agree": 95, "disagree": 0, "too_close_to_tell": 10}, "mean_difference": 0.413, "mean_absolute_difference_as_percent_of_the_mean_size": 4.8, "mean_absolute_difference_in_changes_between_members_as_percent_of_their_mean_size": 11.2}}}, {"quantity": "the threshold at 0 K of dissociative attachment, with the electron on what remains, in eV", "methods_and_checks": ["A threshold is the least energy that an electron has to bring for the parts at rest, with no barrier or resonance calculated, and a negative one means that the step gives out energy. Single points in PySCF, in a triple-zeta basis with diffuse functions (quadruple zeta for CCSD(T)), on ωB97X-D3(BJ) structures, with a shared spin–orbit shift and, unless the value is vertical, zero-point energy. A member may never have been made. Each ion has the lowest form that any start reached. Other isomers weren't searched for, and may lie lower. Thresholds of attachment aren't checked against measurements."], "members": [{"member": "e⁻ + IrCp(C2H4)(CO) → IrCp(C2H4)⁻ + CO (L = C2H4, ethylene)", "note": "ωB97M-V lies 0.37 eV outside the other functionals' range for this value, so the main value is unsure. In smaller compounds of transition metals where it did so, CCSD(T) usually lay towards the others.", "ωB97M-V": 1.58, "PBE0-D3(BJ)": 1.95, "r²SCAN-D4": 2.02, "B2GP-PLYP-D3(BJ)": 1.97}, {"member": "e⁻ + IrCp(vtms)(CO) → IrCp(vtms)⁻ (rearranged) + CO (L = vtms, vinyltrimethylsilane)", "note": "IrCp(vtms)⁻ has 1 stretched or broken Ir–C bond (3.65 Å) and 1 stretched or broken Ir–H bond (3.20 Å). So this value isn't comparable with an intact ion's. ωB97M-V lies 0.38 eV outside the other functionals' range for this value, so the main value is unsure. In smaller compounds of transition metals where it did so, CCSD(T) usually lay towards the others.", "ωB97M-V": 1.18, "PBE0-D3(BJ)": 1.55, "r²SCAN-D4": 1.6, "B2GP-PLYP-D3(BJ)": 1.57}, {"member": "e⁻ + IrCp(C2Me2)(CO) → IrCp(C2Me2)⁻ + CO (L = C2Me2, 2-butyne)", "note": "ωB97M-V lies 0.35 eV outside the other functionals' range for this value, so the main value is unsure. In smaller compounds of transition metals where it did so, CCSD(T) usually lay towards the others.", "ωB97M-V": 0.98, "PBE0-D3(BJ)": 1.34, "r²SCAN-D4": 1.41, "B2GP-PLYP-D3(BJ)": 1.33}, {"member": "e⁻ + IrCp(CO)(N2) → IrCp(N2)⁻ + CO (L = N2, dinitrogen)", "ωB97M-V": 1.53, "PBE0-D3(BJ)": 1.69, "r²SCAN-D4": 1.62, "B2GP-PLYP-D3(BJ)": 1.55}, {"member": "e⁻ + IrCp(CO)(CNMe) → IrCp(CNMe)⁻ + CO (L = CNMe, methyl isocyanide)", "ωB97M-V": 1.54, "PBE0-D3(BJ)": 1.79, "r²SCAN-D4": 1.71, "B2GP-PLYP-D3(BJ)": 1.7}, {"member": "e⁻ + IrCp(CO)(PF3) → IrCp(PF3)⁻ + CO (L = PF3, trifluorophosphine)", "ωB97M-V": 1.15, "PBE0-D3(BJ)": 1.48, "r²SCAN-D4": 1.48, "B2GP-PLYP-D3(BJ)": 1.4}, {"member": "e⁻ + IrCp(CO)(PH3) → IrCp(PH3)⁻ + CO (L = PH3, phosphine)", "ωB97M-V": 2.02, "PBE0-D3(BJ)": 2.35, "r²SCAN-D4": 2.32, "B2GP-PLYP-D3(BJ)": 2.29}, {"member": "e⁻ + IrCp(CO)(PMe3) → IrCp(PMe3)⁻ + CO (L = PMe3, trimethylphosphine)", "ωB97M-V": 2.32, "PBE0-D3(BJ)": 2.66, "r²SCAN-D4": 2.64, "B2GP-PLYP-D3(BJ)": 2.55}, {"member": "e⁻ + IrCp(CO)(NH3) → IrCp(NH3)⁻ (rearranged) + CO (L = NH3, ammine)", "note": "IrCp(NH3)⁻ has 1 stretched or broken Ir–C bond (3.09 Å). So this value isn't comparable with an intact ion's. In the reference determinant of B2GP-PLYP-D3(BJ), IrCp(NH3)⁻ is a mixture of spins (⟨S²⟩ is 1.20, against 0.75 for a pure doublet), which makes B2GP-PLYP-D3(BJ) less sure.", "ωB97M-V": 2.54, "PBE0-D3(BJ)": 2.81, "r²SCAN-D4": 2.82, "B2GP-PLYP-D3(BJ)": 3.04}, {"member": "e⁻ + IrCp(CO)(NMe3) → IrCp(NMe3)⁻ (rearranged) + CO (L = NMe3, trimethylamine)", "note": "IrCp(NMe3)⁻ has 1 stretched or broken Ir–C bond (3.09 Å). So this value isn't comparable with an intact ion's.", "ωB97M-V": 2.61, "PBE0-D3(BJ)": 2.86, "r²SCAN-D4": 2.84, "B2GP-PLYP-D3(BJ)": 2.84}, {"member": "e⁻ + IrCp(CO)(py) → IrCp(py)⁻ (rearranged) + CO (L = py, pyridine)", "note": "IrCp(py)⁻ has 1 stretched or broken Ir–C bond (3.07 Å). So this value isn't comparable with an intact ion's.", "ωB97M-V": 1.09, "PBE0-D3(BJ)": 1.29, "r²SCAN-D4": 1.39, "B2GP-PLYP-D3(BJ)": 1.34}, {"member": "e⁻ + IrCp(CO)(NCMe) → IrCp(NCMe)⁻ (rearranged) + CO (L = NCMe, acetonitrile)", "note": "IrCp(CO)(NCMe) has 1 further Ir–C contact at a bonding distance (2.06 Å). IrCp(NCMe)⁻ has 1 stretched or broken Ir–N bond (3.16 Å), 1 stretched or broken C–C bond (2.85 Å) and 1 new Ir–C contact at a bonding distance (2.08 Å). So this value isn't comparable with an intact ion's. That form came from a start with a ligand already split, which anions with most other ligands didn't have. ωB97M-V lies 0.45 eV outside the other functionals' range for this value, so the main value is unsure. In smaller compounds of transition metals where it did so, CCSD(T) usually lay towards the others.", "ωB97M-V": -0.51, "PBE0-D3(BJ)": 0.03, "r²SCAN-D4": 0.07, "B2GP-PLYP-D3(BJ)": -0.06}, {"member": "e⁻ + IrCp(CO)(OH2) → IrCp(OH2)⁻ (as loosely held pieces) + CO (L = OH2, aqua)", "note": "IrCp(OH2)⁻ has 1 stretched or broken Ir–O bond (3.46 Å). Without the long bond, its pieces are C5H5Ir (Hirshfeld charge -0.85) and OH2 (Hirshfeld charge -0.15). So this value isn't comparable with an intact ion's.", "ωB97M-V": 2.05, "PBE0-D3(BJ)": 2.32, "r²SCAN-D4": 2.35, "B2GP-PLYP-D3(BJ)": 2.48}, {"member": "e⁻ + IrCp(CO)(thf) → IrCp(thf)⁻ (as loosely held pieces) + CO (L = thf, tetrahydrofuran)", "note": "IrCp(thf)⁻ has 1 stretched or broken Ir–O bond (4.50 Å). Without the long bond, its pieces are C5H5Ir (Hirshfeld charge -0.82) and C4H8O (Hirshfeld charge -0.18). So this value isn't comparable with an intact ion's. The methods disagree on the spin of IrCp(thf)⁻: the doublet is lower in B2GP-PLYP-D3(BJ), by up to 0.16 eV. The relaxed IrCp(thf)⁻ is taken as the quartet in every method.", "ωB97M-V": 2.49, "PBE0-D3(BJ)": 2.75, "r²SCAN-D4": 2.81, "B2GP-PLYP-D3(BJ)": 3.0}, {"member": "e⁻ + IrCp(CO)(SMe2) → IrCp(SMe2)⁻ (rearranged) + CO (L = SMe2, dimethyl sulfide)", "note": "IrCp(SMe2)⁻ has 1 stretched or broken C–S bond (2.98 Å) and 1 new Ir–C contact at a bonding distance (2.09 Å). So this value isn't comparable with an intact ion's. That form came from a start with a ligand already split, which anions with most other ligands didn't have. ωB97M-V lies 0.44 eV outside the other functionals' range for this value, so the main value is unsure. In smaller compounds of transition metals where it did so, CCSD(T) usually lay towards the others.", "ωB97M-V": 0.1, "PBE0-D3(BJ)": 0.54, "r²SCAN-D4": 0.56, "B2GP-PLYP-D3(BJ)": 0.56}], "agreement": {"margin": 0.05, "all methods": {"on_each_member's_sign": {"agree": 14, "disagree": 1}, "on_each_pair's_order": {"agree": 95, "disagree": 2, "too_close_to_tell": 8}}, "PBE0-D3(BJ) against ωB97M-V": {"on_each_member's_sign": {"agree": 14, "disagree": 0, "too_close_to_tell": 1}, "on_each_pair's_order": {"agree": 97, "disagree": 0, "too_close_to_tell": 8}, "mean_difference": 0.316, "mean_absolute_difference_as_percent_of_the_mean_size": 20.0, "mean_absolute_difference_in_changes_between_members_as_percent_of_their_mean_size": 10.6}, "r²SCAN-D4 against ωB97M-V": {"on_each_member's_sign": {"agree": 14, "disagree": 1}, "on_each_pair's_order": {"agree": 95, "disagree": 0, "too_close_to_tell": 10}, "mean_difference": 0.331, "mean_absolute_difference_as_percent_of_the_mean_size": 21.0, "mean_absolute_difference_in_changes_between_members_as_percent_of_their_mean_size": 13.6}, "B2GP-PLYP-D3(BJ) against ωB97M-V": {"on_each_member's_sign": {"agree": 15, "disagree": 0}, "on_each_pair's_order": {"agree": 95, "disagree": 2, "too_close_to_tell": 8}, "mean_difference": 0.326, "mean_absolute_difference_as_percent_of_the_mean_size": 20.6, "mean_absolute_difference_in_changes_between_members_as_percent_of_their_mean_size": 15.8}}}]}